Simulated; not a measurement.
{"formula": "SrMg5In7", "space_group": "Imm2", "property": "electric field gradients and quadrupole couplings", "method": {"name": "r²SCAN", "program": "dft", "known_error": "In our tests on 74 crystals, 83 quadrupole couplings of various elements lay typically 10% from the measured ones, and within 25% four times in five, though small ones can be far off."}, "notes": ["The gradients are for atoms at rest. Vzz is the tensor's principal value of largest size. A coupling is the size of eQVzz/h, for the isotope's tabulated quadrupole moment Q (Stone, IAEA, INDC(NDS)-0833, 2021). A site's number counts its element's sites in the structure's order.", "Spin–orbit coupling is left out, which can move the gradients at and beside In. In our tests it moved some heavy elements' by next to nothing, and Bi's in Bi₂Se₃ by over half."], "caution": "Some of these results are doubtful; see the notes after them.", "values": {"sites": {"Sr": {"Vzz_1e21_V_per_m2": -1.17, "asymmetry": 0.8, "isotope": "87Sr", "quadrupole_coupling_size_MHz": 8.64, "highest_NQR_line_MHz": 1.36}, "Mg1": {"Vzz_1e21_V_per_m2": -0.32, "asymmetry": 0.44, "isotope": "25Mg", "quadrupole_coupling_size_MHz": 1.55, "highest_NQR_line_MHz": 0.45}, "Mg2": {"Vzz_1e21_V_per_m2": -0.3, "asymmetry": 0.47, "isotope": "25Mg", "quadrupole_coupling_size_MHz": 1.45, "highest_NQR_line_MHz": 0.417}, "In1": {"Vzz_1e21_V_per_m2": 10.4, "asymmetry": 0.4, "Vzz_axis": "along a", "isotope": "115In", "quadrupole_coupling_size_MHz": 194, "highest_NQR_line_MHz": 32.0}, "In2": {"Vzz_1e21_V_per_m2": -5.26, "asymmetry": 0.63, "Vzz_axis": "along c (towards a neighbouring In)", "isotope": "115In", "quadrupole_coupling_size_MHz": 98.1, "highest_NQR_line_MHz": 15.8}, "In3": {"Vzz_1e21_V_per_m2": 5.04, "asymmetry": 0.59, "Vzz_axis": "along c", "isotope": "115In", "quadrupole_coupling_size_MHz": 94.1, "highest_NQR_line_MHz": 15.2}, "In4": {"Vzz_1e21_V_per_m2": 11.0, "asymmetry": 0.59, "Vzz_axis": "at 73° to its shortest bond (to Mg)", "isotope": "115In", "quadrupole_coupling_size_MHz": 205, "highest_NQR_line_MHz": 33.2}, "In5": {"Vzz_1e21_V_per_m2": -11.8, "asymmetry": 0.9, "Vzz_axis": "at 24° to its shortest bond (to Mg)", "isotope": "115In", "quadrupole_coupling_size_MHz": 220, "highest_NQR_line_MHz": 34.2}}}, "structure": {"cell": {"a": 6.248, "b": 10.374, "c": 9.982}, "sites": [["Sr", "2a", 0, 0, 0], ["Mg", "2b", 0, 0.5, 0.2641], ["Mg", "8e", 0.2475, 0.2518, 0.7485], ["In", "2a", 0, 0, 0.3515], ["In", "2a", 0, 0, 0.653], ["In", "2b", 0, 0.5, 0.7288], ["In", "4d", 0, 0.301, 0.4941], ["In", "4d", 0, 0.3444, 0.0029]], "relaxed_in": "r²SCAN", "starting_structure": "a calculated one from the Alexandria database"}, "ground_state": {"method": "r²SCAN", "program": "dft", "energy_above_hull_meV_per_atom": 38, "magnetic_order": "none"}, "notes_on_the_results": {"notes": ["By Löwdin's projections, In1's p orbital along the axis of Vzz holds 0.59 electrons, and the two across it 0.84 each on average; In4's p orbital along the axis of Vzz holds 0.66 electrons, and the two across it 0.97 each on average; In5's p orbital along the axis of Vzz holds 1.05 electrons, and the two across it 0.68 each on average. These counts move charge from anions to cations, so they compare only between sites with like neighbours, and to about 0.03 electron. In our tests such counts followed large changes of a gradient, but not always those of about 10%.", "At Sr, Mg1 and Mg2, a coarser mesh of k-points may change the gradient by up to a quarter, or by 0.04 × 10²¹ V/m² where it is small.", "Where the asymmetry is near 1, Vzz's sign and axis say little."]}, "run_times": {"this_property": ["r²SCAN single point with electric field gradients, 2 runs (13 atoms): 13 s (288 k-points) and 29 s (576 k-points) on 16 vCPUs (AMD EPYC).", "r²SCAN single point (13 atoms, 288 k-points): 24 s on 16 vCPUs (AMD EPYC).", "Together these used 18 vCPU-minutes."]}}